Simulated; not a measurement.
{"material": "Pt₃Sn(111) on Ta-ended TaN(10−11) (tungsten carbide structure)", "family": "metal films on ceramics with which they would react", "design": {"metal": "Pt3Sn(111)", "substrate": "theta-TaN(10-11):Ta"}, "interface": "Pt₃Sn(111) on Ta-ended TaN(10−11) (tungsten carbide structure)", "metal_structure": "L1₂", "model": "A clean film on a clean face, at 0 K. It is strained to a common cell with at least six of its atoms to a layer, and never to a smaller one or a multiple of that, even where the two lattices match, so it usually meets the face at many different sites. The work of adhesion is the work to part them, or twice the metal's surface energy if that is less. The contact angle follows from it by the Young–Dupré equation.", "method": "r²SCAN+rVV10 with PAW at 450 eV, in the DFT code. The learned potential PET-MAD searched for the face's reconstruction and the film's placing, and DFT relaxed the lowest that it found, with the ceramic's lower half held and the film's outer layers rigid. There is no dipole correction. Each material's crystal and surface energy, and an insulator's band edges, were calculated once beforehand, and aren't among this design's timed runs.", "check_against_measurements": {"summary": "This method failed its check. On 45 pairs that would react, changes in the work of adhesion were 1.3 J/m² from those of liquid drops, mostly read at second hand, where 0.45 was allowed and predicting none gives 0.94. Under half of the large changes had the right sign. The drops' works were divided by 0.78, for temperature. A real drop lies on the products of its reaction, while this film lies on the unreacted crystal. The angle was not scored, and the height and any barrier are unchecked.", "properties": {}}, "warnings": ["This face's ending names its highest atoms, or an ionic crystal's highest cation, which needn't make up its whole outer plane.", "The film is perfectly ordered, and none of its elements is let gather at a face. Its contact angle is only formal."], "work_of_adhesion_J_per_m2": 3.42, "work_to_part_J_per_m2": 4.52, "work_to_part_before_sides_relax_J_per_m2": 5.2, "work_to_part_by_PET_MAD_J_per_m2": 3.56, "given_back_as_sides_relax_J_per_m2": {"film": 0.47, "ceramic": 0.2}, "contact_angle_degrees": 0, "metal_surface_energy_J_per_m2": 1.71, "ceramic_surface_energy_mean_of_both_faces_J_per_m2": 3.71, "first_layer_above_highest_ceramic_atom_angstrom": 2.29, "first_layer_to_nearest_ceramic_atom": {"Pt–N": {"least_angstrom": 2.76, "mean_angstrom": 3.16, "film_atoms": 6, "film_atoms_near_the_least": 2, "near_means_within_angstrom": 0.35}, "Pt–Ta": {"least_angstrom": 2.54, "mean_angstrom": 2.74, "film_atoms": 6, "film_atoms_near_the_least": 4, "near_means_within_angstrom": 0.35}, "Sn–N": {"least_angstrom": 3.02, "mean_angstrom": 3.11, "film_atoms": 2, "film_atoms_near_the_least": 2, "near_means_within_angstrom": 0.35}, "Sn–Ta": {"least_angstrom": 2.98, "mean_angstrom": 3.0, "film_atoms": 2, "film_atoms_near_the_least": 2, "near_means_within_angstrom": 0.35}}, "in_the_top_angstrom_of_a_cell_of_the_bare_face": "1 Ta and 1 N", "area_angstrom2": 56.2, "film_principal_strains": [0.0459, -0.0347], "angle_as_laid_between_film_shortest_in_plane_bond_and_face_shortest_repeat_degrees": 20.5, "k_mesh": [4, 3, 1], "crystals": ["TaN is indexed in P-6m2, with a = 2.930 Å, c = 2.880 Å, as DFT relaxed it. It started from the Crystallography Open Database's entry 1538016, which PET-MAD relaxed first.", "Pt₃Sn is indexed in Pm-3m, with a = 4.010 Å, as DFT relaxed it. It started from the Crystallography Open Database's entry 1523555, which PET-MAD relaxed first."], "structure_relaxed_by_PET_MAD": {"cell_angstrom": [[2.019, -5.474, 0.0], [9.261, 2.737, 0.0], [0.0, 0.0, 28.346]], "elements": ["N", "N", "N", "N", "N", "Ta", "Ta", "Ta", "Ta", "Ta", "N", "N", "N", "N", "N", "Ta", "Ta", "Ta", "Ta", "Ta", "N", "N", "N", "N", "N", "Ta", "Ta", "Ta", "Ta", "Ta", "N", "N", "N", "N", "N", "Ta", "Ta", "Ta", "Ta", "Ta", "N", "N", "N", "N", "N", "Ta", "Ta", "Ta", "Ta", "Ta", "Pt", "Pt", "Pt", "Pt", "Pt", "Pt", "Sn", "Sn", "Pt", "Pt", "Pt", "Pt", "Pt", "Pt", "Sn", "Sn", "Pt", "Pt", "Pt", "Pt", "Pt", "Pt", "Sn", "Sn", "Pt", "Pt", "Pt", "Pt", "Pt", "Pt", "Sn", "Sn"], "positions_angstrom": [[5.068, -0.37, 5.5], [0.96, -0.37, 5.5], [8.132, -3.107, 5.5], [4.024, -3.107, 5.5], [9.176, -0.37, 5.5], [7.305, -1.223, 5.764], [3.196, -1.223, 5.764], [8.35, 1.514, 5.764], [6.26, -3.96, 5.764], [2.152, -3.96, 5.764], [6.229, -2.38, 7.324], [2.121, -2.38, 7.324], [7.274, 0.358, 7.324], [3.166, 0.358, 7.324], [10.338, -2.38, 7.324], [5.213, -0.423, 7.636], [1.105, -0.423, 7.636], [8.277, -3.16, 7.636], [4.169, -3.16, 7.636], [9.322, -0.423, 7.636], [4.214, -1.608, 9.235], [9.367, 1.129, 9.235], [5.259, 1.129, 9.235], [3.169, -4.346, 9.235], [8.322, -1.608, 9.235], [6.278, -2.398, 9.565], [2.17, -2.391, 9.544], [7.313, 0.336, 9.56], [3.218, 0.347, 9.556], [10.378, -2.395, 9.546], [6.328, -0.855, 11.162], [2.212, -0.836, 11.138], [7.375, 1.88, 11.165], [5.286, -3.583, 11.157], [10.432, -0.849, 11.117], [4.248, -1.624, 11.487], [9.412, 1.109, 11.435], [5.319, 1.112, 11.528], [3.211, -4.351, 11.45], [8.382, -1.648, 11.503], [4.329, -0.098, 12.961], [0.23, -0.072, 12.893], [7.412, -2.83, 13.015], [3.267, -2.805, 12.929], [8.479, -0.102, 12.92], [6.351, -0.92, 13.437], [2.187, -0.795, 13.428], [7.564, 1.816, 13.497], [5.262, -3.63, 13.458], [10.492, -0.79, 13.406], [11.393, -4.211, 15.634], [14.626, 0.49, 15.714], [12.866, -1.872, 15.619], [16.211, 2.804, 15.741], [10.13, -1.735, 15.742], [15.468, -2.447, 15.776], [11.908, 0.633, 16.024], [17.131, -0.261, 15.948], [11.465, -0.882, 18.182], [17.035, -2.139, 18.233], [13.337, 1.182, 18.241], [9.724, -2.999, 18.223], [12.589, -3.537, 18.212], [16.185, 0.677, 18.25], [14.331, -1.458, 18.115], [8.766, -0.116, 18.072], [14.079, -3.166, 20.531], [17.7, 0.94, 20.531], [10.25, 0.256, 20.531], [15.89, -1.113, 20.531], [13.07, -0.428, 20.531], [18.71, -1.797, 20.531], [11.259, -2.481, 20.531], [14.88, 1.624, 20.531], [10.992, -4.078, 22.846], [14.613, 0.028, 22.846], [12.802, -2.025, 22.846], [16.424, 2.081, 22.846], [9.982, -1.341, 22.846], [15.623, -2.709, 22.846], [11.793, 0.712, 22.846], [17.433, -0.656, 22.846]]}, "structure_relaxed_by_DFT": {"cell_angstrom": [[2.019, -5.474, 0.0], [9.261, 2.737, 0.0], [0.0, 0.0, 28.346]], "elements": ["N", "N", "N", "N", "N", "Ta", "Ta", "Ta", "Ta", "Ta", "N", "N", "N", "N", "N", "Ta", "Ta", "Ta", "Ta", "Ta", "N", "N", "N", "N", "N", "Ta", "Ta", "Ta", "Ta", "Ta", "N", "N", "N", "N", "N", "Ta", "Ta", "Ta", "Ta", "Ta", "N", "N", "N", "N", "N", "Ta", "Ta", "Ta", "Ta", "Ta", "Pt", "Pt", "Pt", "Pt", "Pt", "Pt", "Sn", "Sn", "Pt", "Pt", "Pt", "Pt", "Pt", "Pt", "Sn", "Sn", "Pt", "Pt", "Pt", "Pt", "Pt", "Pt", "Sn", "Sn", "Pt", "Pt", "Pt", "Pt", "Pt", "Pt", "Sn", "Sn"], "positions_angstrom": [[5.068, -0.37, 5.5], [0.96, -0.37, 5.5], [8.132, -3.107, 5.5], [4.024, -3.107, 5.5], [9.176, -0.37, 5.5], [7.305, -1.223, 5.764], [3.196, -1.223, 5.764], [8.35, 1.514, 5.764], [6.26, -3.96, 5.764], [2.152, -3.96, 5.764], [6.229, -2.38, 7.324], [2.121, -2.38, 7.324], [7.274, 0.358, 7.324], [3.166, 0.358, 7.324], [10.338, -2.38, 7.324], [5.213, -0.423, 7.636], [1.105, -0.423, 7.636], [8.277, -3.16, 7.636], [4.169, -3.16, 7.636], [9.322, -0.423, 7.636], [4.214, -1.608, 9.235], [9.367, 1.129, 9.235], [5.259, 1.129, 9.235], [3.169, -4.346, 9.235], [8.322, -1.608, 9.235], [6.272, -2.397, 9.562], [2.163, -2.389, 9.542], [7.31, 0.338, 9.554], [3.211, 0.348, 9.556], [10.373, -2.395, 9.542], [6.322, -0.852, 11.161], [2.202, -0.83, 11.131], [7.367, 1.884, 11.146], [5.28, -3.578, 11.158], [10.423, -0.846, 11.113], [4.244, -1.622, 11.477], [9.41, 1.115, 11.427], [5.319, 1.114, 11.498], [3.199, -4.351, 11.44], [8.377, -1.646, 11.477], [4.321, -0.089, 12.929], [0.204, -0.066, 12.858], [7.416, -2.834, 12.993], [3.237, -2.799, 12.932], [8.453, -0.09, 12.889], [6.348, -0.911, 13.425], [2.165, -0.782, 13.417], [7.537, 1.832, 13.463], [5.258, -3.625, 13.422], [10.446, -0.794, 13.382], [11.494, -4.23, 15.56], [14.697, 0.434, 15.711], [12.934, -1.908, 15.602], [16.336, 2.677, 15.764], [10.189, -1.765, 15.711], [15.536, -2.522, 15.67], [12.001, 0.615, 16.021], [17.216, -0.358, 15.958], [11.453, -0.913, 18.164], [17.005, -2.141, 18.203], [13.388, 1.11, 18.245], [9.778, -3.074, 18.188], [12.639, -3.495, 18.178], [16.234, 0.759, 18.184], [14.395, -1.476, 18.1], [8.859, -0.124, 18.064], [14.092, -3.164, 20.506], [17.713, 0.942, 20.506], [10.262, 0.258, 20.506], [15.902, -1.111, 20.506], [13.082, -0.427, 20.506], [18.723, -1.795, 20.506], [11.272, -2.48, 20.506], [14.893, 1.626, 20.506], [11.005, -4.076, 22.82], [14.626, 0.03, 22.82], [12.815, -2.023, 22.821], [16.437, 2.083, 22.821], [9.995, -1.339, 22.821], [15.636, -2.708, 22.821], [11.806, 0.714, 22.821], [17.446, -0.655, 22.821]]}, "work_of_adhesion_is_capped": "The calculated work to part is larger than the metal's own work of cohesion, so the work of adhesion is the latter. The work to part is the interface's, and a margin of under about 0.1 J/m² doesn't settle which would break first.", "notes_on_the_results": {"warnings": ["By PET-MAD's energies of known phases, these two would react, by 0.09 eV an atom. This is their contact before any new phase has grown."]}, "run_times": ["search of a film's placings with PET-MAD (82 atoms): 50 s on 16 vCPUs (AMD EPYC).", "r²SCAN+rVV10 relaxation of a slab, 5 runs (32 to 82 atoms): 37 to 265 s each on 16 vCPUs (Intel Xeon)."]}